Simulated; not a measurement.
{"formula": "Ba3GeO", "space_group": "Pnma", "property": "dielectric response", "method": {"name": "r²SCAN perturbation theory for the field, and r²SCAN+rVV10 finite displacements for the vibrations, at 0 K", "program": "dft", "known_error": "In our tests against measurements, in r²SCAN, electronic permittivities of main-group and closed-shell compounds were typically 4% too high (65 crystals), and static ones from 20 to 40 were 16% off (20, mostly measured at room temperature)."}, "notes": ["In our tests on crystals that have gaps under 1.5 eV and no Pb or Bi, the electronic permittivity was up to 40% off.", "The indices and the reflectance, at normal incidence, hold well below the gap and above the vibrations, and the polarisability is by Clausius and Mossotti's relation. A single permittivity is a mean over directions, and the single index and the reflectance follow from the mean electronic permittivity. The principal indices are listed lowest first, and the birefringence is their spread.", "Tensors have x along a and y in the plane of a and b, and a Born tensor is that of the atom at its site's listed position, with a row for each direction of the field. An element's sites are numbered in the structure's order.", "The listed frequencies are harmonic, at Γ and transverse, with each degenerate set given once. Stability away from Γ wasn't calculated."], "caution": "The crystal's structure or ground state is in some doubt; see the notes after the results.", "values": {"static_permittivity": 34.1, "electronic_permittivity": 14.1, "ionic_permittivity": 20.0, "refractive_index": 3.75, "principal_refractive_indices": [3.736, 3.754, 3.77], "birefringence": 0.034, "reflectance_below_the_gap": 0.336, "electronic_polarisability_Å3_per_formula_unit": 29.6, "static_permittivity_tensor": [[36.8, 0, 0], [0, 34.2, 0], [0, 0, 31.3]], "electronic_permittivity_tensor": [[14.2, 0, 0], [0, 14.0, 0], [0, 0, 14.1]], "born_charges_e": [{"site": "Ba1", "mean": 2.43, "tensor": [[2.43, 0, -0.13], [0, 2.48, 0], [-0.48, 0, 2.38]]}, {"site": "Ba2", "mean": 2.49, "tensor": [[2.51, 0.19, 0.05], [-0.21, 2.45, 0.14], [0.09, 0.11, 2.51]]}, {"site": "Ge", "mean": -4.47, "tensor": [[-4.48, 0, -0.08], [0, -4.41, 0], [0.17, 0, -4.52]]}, {"site": "O", "mean": -2.94, "tensor": [[-2.97, -0.46, -0.23], [-0.07, -2.98, 0.57], [0.05, -0.21, -2.88]]}], "infrared_active_frequencies_cm-1": [43, 46, 60, 64, 70, 77, 84, 90, 90, 99, 103, 109, 112, 115, 129, 129, 180, 187, 188, 196, 284, 287, 289, 298, 306], "permittivity_that_each_adds": [0.72, 0.02, 1.25, 0.01, 2.34, 0.02, 0.32, 3.67, 2.92, 2.13, 0.29, 0.06, 0.06, 0.28, 0.59, 0.11, 1.46, 1.68, 1.55, 0.2, 0.08, 0.08, 0.04, 0.14, 0.0], "other_optical_frequencies_cm-1": [32, 34, 35, 36, 51, 53, 53, 62, 63, 63, 67, 67, 73, 89, 91, 91, 92, 93, 98, 99, 100, 106, 111, 119, 124, 126, 142, 144, 157, 191, 195, 293], "highest_polar_longitudinal_frequency_cm-1": 306}, "structure": {"cell": {"a": 7.582, "b": 10.701, "c": 7.513}, "sites": [["Ba", "4c", 0.0147, 0.25, 0.0733], ["Ba", "8d", 0.2171, 0.0381, 0.7162], ["Ge", "4c", 0.4706, 0.25, 0.9903], ["O", "4a", 0, 0, 0]], "relaxed_in": "r²SCAN+rVV10", "starting_structure": "a calculated one from the Materials Project"}, "ground_state": {"method": "r²SCAN+rVV10", "program": "dft", "energy_above_hull_meV_per_atom": 0, "magnetic_order": "none"}, "notes_on_the_results": {"notes": ["Of the 20.0 that the ions add to the mean permittivity, 3.67 comes from the vibration at 90 cm⁻¹ (kinetic energy 63% Ge and 36% Ba), 2.92 from that at 90 cm⁻¹ (53% Ge and 47% Ba) and 2.34 from that at 70 cm⁻¹ (64% Ba and 35% Ge). The lowest vibration that adds 0.1 or more is at 43 cm⁻¹ (95% Ba), and adds 0.72. The polar vibrations' mean frequency, weighted by what each adds and taken over inverse squares, is 89 cm⁻¹.", "The lowest optical vibration's kinetic energy is 94% Ba, and the highest one's 98% O.", "The structure's symmetry forbids piezoelectricity.", "The remaining notes are on the crystal's structure and ground state.", "In r²SCAN+rVV10, a gap as narrow as this crystal's is often half the real one, or less."]}, "run_times": {"this_property": ["r²SCAN+rVV10 finite-difference Γ-point phonons with their ground state (20 atoms, 72 k-points): 14 min on 16 vCPUs (AMD EPYC).", "r²SCAN DFPT permittivity and Born charges with their ground state (20 atoms, 72 k-points, 1,440-point k-mesh for the field's response in a reduced basis): 33 min on 16 vCPUs (AMD EPYC).", "Together these used 12 vCPU-hours."]}}